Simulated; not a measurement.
{"material": "amorphous Si₆₆Ca₃₄ oxynitride with 19% N", "nominal_atomic_percent": {"Ca": 13.51, "N": 11.45, "O": 48.81, "Si": 26.23}, "how_its_cells_were_made": "The learned potential PET-MAD-S 1.6 cooled 6 melts of about 102 atoms (starting temperature 3700 to 4100 K) at 82 to 90 K/ps, with its pressure corrected to DFT's, to 45% of their starting temperature, and then to 300 K in a few ps. VASP, in r²SCAN+rVV10 without spin, then relaxed each glass's atoms and volume at 0 K. Springs kept the hot anions from pairing. So fast a quench leaves more disorder than a real glass has, and the composition may really crystallise or unmix.", "cell": "Number 2 of 6. One cell's values scatter about the glass's.", "atoms_in_the_cell": {"Ca": 14, "N": 12, "O": 50, "Si": 27}, "structure": {"method": "A learned potential's quench, last relaxed in r²SCAN+rVV10 by our DFT code.", "cubic_cell_side_angstrom": 11.17, "positions_angstrom": {"Ca": [[0.89, 6.59, 5.07], [2.6, 7.21, 8.85], [7.23, 0.18, 1.29], [8.23, 4.94, 4.75], [4.15, 10.98, 10.13], [0.18, 8.99, 10.75], [4.01, 2.09, 1.6], [9.66, 7.74, 2.27], [9.64, 1.13, 9.39], [1.36, 11.03, 7.63], [10.05, 0.95, 4.28], [6.36, 6.95, 10.23], [7.0, 2.0, 6.88], [4.44, 5.17, 4.9]], "N": [[3.75, 0.52, 3.32], [10.1, 6.91, 8.63], [6.1, 1.66, 2.95], [0.59, 3.37, 6.74], [5.32, 0.86, 5.68], [2.89, 3.94, 5.95], [9.06, 9.9, 4.27], [8.3, 5.36, 10.06], [7.05, 2.86, 9.24], [2.38, 4.52, 0.17], [2.25, 4.47, 8.87], [10.17, 8.01, 6.39]], "O": [[1.48, 1.86, 4.51], [8.15, 10.79, 10.39], [10.49, 3.66, 1.97], [9.9, 5.18, 6.42], [11.16, 1.37, 0.89], [6.03, 3.89, 0.43], [9.51, 3.36, 8.4], [4.72, 9.67, 6.76], [1.62, 6.12, 7.05], [9.81, 7.32, 0.1], [2.99, 6.82, 4.32], [7.87, 6.51, 6.9], [4.42, 5.87, 9.85], [11.0, 5.03, 10.34], [5.61, 1.3, 11.14], [7.05, 8.7, 5.61], [4.9, 8.08, 2.96], [9.57, 9.52, 8.73], [0.85, 4.31, 4.08], [0.81, 5.91, 1.95], [2.58, 0.95, 0.18], [9.15, 2.79, 10.97], [3.34, 6.51, 1.71], [8.07, 0.26, 7.85], [0.24, 8.61, 4.19], [5.5, 7.33, 7.29], [7.43, 4.14, 2.69], [4.31, 8.78, 9.23], [0.78, 2.57, 10.01], [11.12, 9.35, 1.7], [9.23, 2.75, 5.78], [10.95, 10.59, 6.05], [6.26, 8.79, 0.67], [8.99, 1.47, 2.22], [5.06, 4.2, 2.83], [2.39, 8.79, 2.63], [6.34, 6.27, 4.89], [6.36, 10.41, 3.64], [1.1, 10.93, 3.5], [0.93, 8.87, 8.39], [6.46, 3.54, 5.09], [4.35, 3.12, 9.89], [9.99, 5.82, 3.53], [7.48, 8.19, 2.98], [6.81, 9.13, 8.62], [6.34, 6.33, 1.48], [3.64, 0.45, 8.05], [1.68, 7.23, 10.93], [2.71, 11.03, 5.73], [0.55, 0.06, 9.84]], "Si": [[4.18, 0.04, 6.57], [10.59, 8.46, 8.03], [1.51, 3.3, 5.25], [11.08, 4.87, 2.83], [6.31, 3.15, 3.55], [3.38, 7.55, 2.96], [7.49, 9.38, 4.2], [8.4, 3.74, 9.71], [6.18, 7.93, 2.0], [6.22, 4.75, 1.75], [9.46, 6.59, 7.11], [3.56, 4.54, 9.98], [1.09, 1.2, 10.87], [10.09, 3.57, 6.87], [10.29, 9.34, 5.28], [8.04, 10.21, 8.89], [9.77, 6.16, 10.16], [5.3, 8.82, 7.98], [5.87, 2.73, 10.39], [1.92, 4.53, 7.22], [0.95, 9.43, 2.93], [2.39, 0.49, 4.23], [2.04, 6.09, 0.84], [9.88, 2.34, 1.23], [5.32, 0.57, 4.01], [1.15, 4.15, 10.15], [6.63, 7.23, 6.11]]}}, "density": {"method": "The volume that VASP's r²SCAN+rVV10 gave after the learned potential's quench.", "known_error": "It was 4% from the measured density (root mean square) in 45 oxide glasses and dense films.", "g_per_cm3": 2.73}, "thermal_conductivity": {"method": "Calculated by the harmonic theory of Allen and Feldman, in r²SCAN+rVV10 without spin, by our plane-wave PAW DFT code. That relaxed the cell's atoms again at its volume, to 0.003 eV/Å, and found its force constants by perturbation theory, at 500 eV and Γ. They were interpolated to 4×4×4 wavevectors, with the long-ranged forces of the Born charges. A mode's diffusivity sums its couplings to the others by the heat flux, and we gave that sum's delta function a Gaussian's standard deviation of 1.3 meV, which is four spacings of the lower half of the modes. The modes have Bose–Einstein statistics, and the structure is frozen at every temperature. Anharmonicity, the long free paths of sound waves, any electrons' heat and a film's interfaces are left out.", "known_error": "It usually reads low, and it failed its check on films. For about 55 bulk oxide glasses at room temperature, it gave a median 0.8 of the measured value, and 0.65 to 1.1 for eight in ten. About a quarter of those were measured as diffusivities, which we multiplied by our own heat capacities. For 19 oxide and nitride films the median was 0.8 too, but that range was 0.5 to 1.6, and it predicted the changes between one laboratory's films no better than assuming none. In–Zn and In–Ga–Zn oxides read 0.45 to 0.75, and no oxide of Hf or Zr could be checked. Other temperatures are nearly unchecked, and the cold values can be much lower still, as Si₃N₄'s was at 100 K.", "at_300_k_w_per_m_k": 0.869, "along_x_y_and_z_at_300_k_w_per_m_k": [0.907, 0.835, 0.866], "by_temperature_w_per_m_k": {"100 K": 0.452, "150 K": 0.622, "200 K": 0.734, "250 K": 0.812, "300 K": 0.869, "400 K": 0.946, "500 K": 0.992, "600 K": 1.02}}, "dielectric_response": {"method": "Perturbation theory in r²SCAN+rVV10 by our DFT code, on a shifted 2×2×2 mesh, with the ions' part from the harmonic modes at Γ. One soft mode can dominate that part in a cell.", "known_error": "These weren't themselves checked against measurements. In 356 oxide cells both constants were a median 2% above those of a method in VASP, whose static constant erred by about 25% against measured oxides. That one was 1.6 to 1.8 times too high for five of nine films with much La or Zr, and only 0.4 to 0.6 of the four highest measured constants, those of Nb₂O₅, SrTa₂O₆, LaLuO₃ and a bismuth borate.", "electronic_dielectric_constant": 2.8, "static_dielectric_constant": 7.44, "mean_born_charges_e": {"Ca": 2.37, "N": -2.09, "O": -1.83, "Si": 3.08}}, "run_times": ["r²SCAN+rVV10 relaxation, perturbation theory with a field and Allen–Feldman sums in our DFT code (103 atoms): 545 s on 16 vCPUs (AMD EPYC)."]}